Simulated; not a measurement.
{"formula": "BaPaTaS6", "space_group": "P-31c", "property": "electric field gradients and quadrupole couplings", "method": {"name": "r²SCAN+rVV10", "program": "dft", "known_error": "In our tests on 74 crystals, 83 quadrupole couplings of various elements lay typically 10% from the measured ones, and within 25% four times in five, though small ones can be far off."}, "notes": ["The gradients are for atoms at rest. Vzz is the tensor's principal value of largest size. A coupling is the size of eQVzz/h, for the isotope's tabulated quadrupole moment Q (Stone, IAEA, INDC(NDS)-0833, 2021). The gradients are calculated with harder PAW data than usual, which can change the gradients at elements other than Pa by about a tenth.", "Spin–orbit coupling is left out, which can move the gradients at and beside Pa and Ta. In our tests it moved some heavy elements' by next to nothing, and Bi's in Bi₂Se₃ by over half.", "The remaining notes are on the crystal's structure and ground state.", "Few compounds of Pa have been made, so a missing competing phase is likelier than usual.", "The gap in r²SCAN+rVV10 is typically 20 to 30% too narrow, by our tests."], "caution": "Some of these results are doubtful; see the notes after them.", "structure": {"cell": {"a": 6.66, "c": 13.103}, "sites": [["Ba", "2b", 0, 0, 0], ["Pa", "2c", "1/3", "2/3", 0.25], ["Ta", "2d", "2/3", "1/3", 0.25], ["S", "12i", 0.0205, 0.3956, 0.6381]], "relaxed_in": "r²SCAN+rVV10", "starting_structure": "a calculated one from the Alexandria database"}, "values": {"sites": {"Ba": {"Vzz_1e21_V_per_m2": -1.33, "asymmetry": 0.0, "isotope": "137Ba", "quadrupole_coupling_size_MHz": 7.6, "highest_NQR_line_MHz": 3.8}, "Pa": {"Vzz_1e21_V_per_m2": -2.91, "asymmetry": 0.0, "Vzz_axis": "along c"}, "Ta": {"Vzz_1e21_V_per_m2": -11.2, "asymmetry": 0.0, "isotope": "181Ta", "quadrupole_coupling_size_MHz": 862, "highest_NQR_line_MHz": 185}, "S": {"Vzz_1e21_V_per_m2": 2.84, "asymmetry": 0.89, "isotope": "33S", "quadrupole_coupling_size_MHz": 4.76, "highest_NQR_line_MHz": 2.68}}}, "ground_state": {"method": "r²SCAN+rVV10", "program": "dft", "energy_above_hull_meV_per_atom": 52, "magnetic_order": "none"}, "notes_on_the_results": {"notes": ["Where the asymmetry is near 1, Vzz's sign and axis say little."]}, "run_times": {"this_property": ["r²SCAN+rVV10 single point with electric field gradients (18 atoms, 108 k-points, 800 eV cutoff): 24 s on 16 vCPUs (AMD EPYC)."]}}